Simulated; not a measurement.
{"formula": "RbCo2Se3", "space_group": "Cmcm", "property": "plasma frequency and Fermi velocity", "method": {"name": "r²SCAN", "program": "The DFT code and BoltzTraP2 26.3.1", "known_error": "In our tests on 28 metals, its plasma frequencies missed the measured ones by 13% in the median and were mostly too high, most of all in the magnets Fe and FeSn, at 1.7 and 2.6 times the measured."}, "notes": ["BoltzTraP2 interpolated the bands from 5625 irreducible k-points. The sums over the Fermi surface are at 300 K, without spin–orbit coupling. The plasma frequency is Drude's, unscreened. All electrons are taken to have one mean free path λ, which isn't calculated. Correlations that make electrons heavier are left out.", "These are the figures of the magnetic order that is given, and can change much with that order.", "The remaining notes are on the crystal's structure and ground state.", "r²SCAN can give a metal moments that are too large, or that the real one lacks, and can choose the wrong order."], "caution": "Some of these results are doubtful; see the notes after them.", "values": {"plasma_frequency_eV": 0.66, "rms_fermi_velocity_1e5_m_per_s": 1.77, "resistivity_times_mean_free_path_1e-16_ohm_m2": 211, "lowest_plasma_frequency_eV": 0.25, "highest_plasma_frequency_eV": 1.08, "resistivity_times_mean_free_path_along_best_axis_1e-16_ohm_m2": 82.8, "resistivity_times_mean_free_path_along_worst_axis_1e-16_ohm_m2": null}, "structure": {"cell": {"a": 9.618, "b": 11.988, "c": 5.44}, "sites": [["Rb", "4c", 0, 0.1687, 0.25], ["Co", "8e", 0.3555, 0, 0], ["Se", "4c", 0, 0.6147, 0.25], ["Se", "8g", 0.2258, 0.8835, 0.25]], "relaxed_in": "r²SCAN", "starting_structure": "a calculated one from the Open Quantum Materials Database"}, "ground_state": {"method": "r²SCAN", "program": "dft", "energy_above_hull_meV_per_atom": 32, "magnetic_order": "antiferromagnetic"}, "notes_on_the_results": {"notes": ["The plasma frequency is 1.08 eV along c, 0.27 along b and 0.25 along a, with a root mean square of 0.66. On their own k-mesh, these sums have 0.14 states per eV and atom at the Fermi level.", "The resistivity times λ is 82.8 × 10⁻¹⁶ Ω m² along c, 840 along b and 1000 along a, with a harmonic mean of 211. A product of over 999 isn't given as a value, since it is only rough, and the k-mesh's noise can make it far too low.", "Its free electrons move almost only along one direction. Such a metal often opens a gap by a Peierls distortion, which needs a larger cell or less symmetry than the relaxation allows.", "In this method it has few carriers, whose number rests on a slight overlap of the bands, so these figures are only rough.", "The remaining notes are on the crystal's structure and ground state.", "The ground state's bands, in r²SCAN, touch or overlap only slightly, and that functional can close a real gap."]}, "run_times": {"this_property": ["r²SCAN single point with band energies, 23 runs (12 atoms, 360 k-points, spin-polarised): from 92 s (bands at 48 k-points) to 6.7 min (bands at 625 k-points) on 16 vCPUs (Intel Xeon), summing to 83 min.", "BoltzTraP2, band interpolation and Boltzmann transport, 5 runs (12 atoms, 10 bands): from 4 s (128 irreducible k-points) to 33 s (2,100 irreducible k-points) on 4 vCPUs, summing to 51 s.", "BoltzTraP2, band interpolation and Boltzmann transport (12 atoms, 10 bands, 5,625 irreducible k-points): 2.4 min on 32 vCPUs (AMD EPYC).", "Together these used 24 vCPU-hours."]}}